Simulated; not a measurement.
{"formula": "Sc3GeS2", "space_group": "Immm", "property": "relaxed structure and formation energy", "method": {"name": "r²SCAN", "program": "dft", "known_error": "On compounds other than oxides and halides in our tests, it missed measured formation enthalpies by 0.06 eV per atom and volumes by 1.6% on average. Its competing phases and elements may have used any of our builds. Put on one zero, their energies agreed within 0.13 meV per atom in nine of ten, but about one magnetic run in fifty ended in another state."}, "notes": ["A learned potential took the relaxation's first steps, and DFT finished it. No distortion of lower symmetry was looked for, except any that an order of spins or orbitals brings, so the crystal may be unstable against one.", "The hull is built from a list of measured and predicted phases of these elements, in the same method. Most of those were relaxed by a learned potential and then loosely by DFT, which in a few left the potential's cell as it was.", "In our tests the cohesive energies of 22 transition metals missed by 0.4 eV per atom on average, and a compound carries its elements' errors in proportion.", "The states at the Fermi level are averaged over about 0.1 eV.", "A label such as Sc1 counts that element's sites, in the structure's order.", "The formation energy is relative to hcp Sc (ferromagnetic in r²SCAN, unlike the real metal; the moments lower that metal by about 40 meV per Sc atom), diamond Ge and orthorhombic S₈."], "structure": {"cell": {"a": 3.76, "b": 5.318, "c": 11.309}, "sites": [["Sc", "2a", 0, 0, 0], ["Sc", "4i", 0, 0, 0.3337], ["Ge", "2d", 0.5, 0, 0.5], ["S", "4j", 0.5, 0, 0.1669]], "relaxed_in": "r²SCAN", "before_relaxation": {"source": "a calculated one, made by putting other elements into a structure from the Materials Project or the Crystallography Open Database and relaxing it with the learned potential PET-OMat", "space_group": "Immm", "cell": {"a": 3.775, "b": 5.315, "c": 11.316}, "sites": [["Sc", "2a", 0, 0, 0], ["Sc", "4i", 0, 0, 0.3323], ["Ge", "2d", 0.5, 0, 0.5], ["S", "4j", 0.5, 0, 0.1663]]}}, "values": {"formation_energy_eV_per_atom": -1.76, "energy_above_hull_meV_per_atom": 0, "cohesive_energy_eV_per_atom": 5.41, "band_gap_eV": 0.0, "states_at_fermi_level_per_eV_per_atom": 0.29, "unenhanced_sommerfeld_coefficient_mJ_per_K2_per_mol_of_atoms": 0.69, "density_g_per_cm3": 3.99, "volume_Å3_per_atom": 18.84, "magnetic_order": "none", "dimensions_of_bonding": 3, "is_polar": false, "nearest_neighbours_Å": {"Sc–Ge": 2.66, "Sc–S": 2.66}, "neighbours": {"Sc1": "2 Ge at 2.66 Å and 4 S at 2.66 Å", "Sc2": "4 S at 2.66 Å and 2 Ge at 2.66 Å [ScS₄, with angles of 90 and 180°]", "Ge": "6 Sc at 2.66 Å [octahedron]", "S": "6 Sc at 2.66 Å [SSc₆ octahedron]"}, "shortest_distances_of_other_pairs_Å": {"Sc–Sc": 3.76, "Ge–Ge": 3.76}, "lowest_mixture_of_other_formulas": [{"formula": "Sc4GeS3", "space_group": "I4/mmm", "share_of_atoms": 0.889, "formation_energy_eV_per_atom": -1.856, "structure_is_from": "Alexandria"}, {"formula": "ScGe", "space_group": "Cmcm", "share_of_atoms": 0.111, "formation_energy_eV_per_atom": -0.895, "structure_is_from": "the Materials Project"}], "energy_above_that_mixture_meV_per_atom": -11}, "notes_on_the_results": {"notes": ["Through its 4 S, Sc1 shares edges with 4 Sc, and corners with 12 Sc (Sc–S–Sc 90 to 180°). Through its 4 S, Sc2 shares edges with 5 Sc, and corners with 10 Sc (Sc–S–Sc 90 to 180°). That count leaves out Ge.", "Another structure of this formula, one built by analogy with a form of Y₃GeS₂, in space group P-3m1, lies 47 meV per atom above the crystal.", "The relaxed crystal is itself among the listed phases, one from Alexandria.", "No lower state came from starting with parallel spins."]}, "run_times": {"relaxation_and_ground_state": ["The learned potential PET-MAD, first guess at the structure, which DFT may not use (6 atoms): 13 s on 4 vCPUs (Intel Xeon).", "r²SCAN single point, 5 runs (6 atoms): from 4 s (320 k-points, light settings) to 21 s (72 k-points, spin-polarised) on 4 vCPUs, summing to 47 s.", "r²SCAN relaxation, 2 runs (6 atoms): 13 s (320 k-points, 5 steps) and 17 s (960 k-points, 4 steps) on 4 vCPUs (Intel Xeon 6975P-C).", "r²SCAN single point with band energies (6 atoms, 432 k-points, bands at 327 k-points): 5 s on 16 vCPUs (AMD EPYC).", "Together these used 7.3 vCPU-minutes."]}}